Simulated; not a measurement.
{"formula": "AgScO2", "space_group": "R-3m", "property": "self-trapping of a carrier as a small polaron", "of": {"carrier": "hole"}, "method": {"name": "r²SCAN supercell at one k-point, searched from several distortions in PBEsol, with the carrier's self-interaction avoided by taking its energy from an orbital of the distorted, neutral cell and its forces from a run with a twentieth of it", "program": "VASP 6.6.1, with our DFT code for the permittivities", "known_error": "In 34 cases in oxides and halides, of which only three were free holes, it agreed with measurement on whether a carrier traps itself."}, "notes": ["A starting distortion around a single atom was calculated for Ag and O, and for no other element.", "The remaining notes are on the crystal's structure and ground state.", "r²SCAN puts Cu's and Ag's filled d levels too high, so such a compound's gap is typically 0.8 to 1.5 eV too narrow, and can close."], "structure": {"cell": {"a": 3.204, "c": 18.604}, "sites": [["Ag", "3a", 0, 0, 0], ["Sc", "3b", 0, 0, 0.5], ["O", "6c", 0, 0, 0.1116]], "relaxed_in": "r²SCAN", "starting_structure": "a calculated one from the Materials Project"}, "values": {"trapping_energy_eV": 0.0}, "ground_state": {"method": "r²SCAN", "program": "our DFT code", "energy_above_hull_meV_per_atom": 0, "magnetic_order": "none"}, "notes_on_the_results": {"notes": ["The supercell has 64 atoms, and its images lie 9.7 Å apart. In that cell, at one mean-value k-point, away from Γ, VASP relaxed four starting distortions with PBEsol, in which none bound the hole, and then the likeliest of them with r²SCAN. In r²SCAN, at that k-point, the undistorted cell's highest filled orbital is 71% on Ag and 24% on O, counting only what lies within spheres about the atoms.", "No self-trapped hole was found. From the likeliest starting structure it spread too far to count as localised in both functionals, even when the forces that it exerts on the atoms were artificially increased. So the trapping energy is given as 0. A large polaron, wider than the cell, isn't ruled out."]}, "run_times": {"this_property": ["Our DFT code, r²SCAN single point (4 atoms, 196 k-points): 5 s on 4 vCPUs (AMD EPYC).", "Our DFT code, r²SCAN DFPT Γ-point phonons, permittivity and Born charges with their ground state (4 atoms, 196 k-points, further k-points of its own for the field's response): 20 s on 4 vCPUs (AMD EPYC).", "pydefect, finite-size charge corrections: 3 s on 4 vCPUs (AMD EPYC)."]}}